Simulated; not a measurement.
{"formula": "Ba3SeS2", "space_group": "P-3m1", "property": "Bader charges", "method": {"name": "r²SCAN+rVV10, with Bader's analysis of the density", "program": "our DFT code", "known_error": "In our tests on over 100 crystals, our DFT code's and VASP's mean charges of an element differed by 0.01 e in the median, and by about 0.3 e at most, in perchlorates, where our DFT code's match a calculation with all the electrons."}, "notes": ["A Bader charge is not an oxidation state: in a salt it's usually smaller, and in an alloy it also counts how the atoms share the space.", "Our own script averages the atoms' charges, and gives any maximum of the density on a bond between two like atoms of a non-metal or metalloid to those atoms.", "The remaining notes are on the crystal's structure and ground state.", "The gap in r²SCAN+rVV10 is typically 20 to 30% too narrow, by our tests."], "structure": {"cell": {"a": 4.569, "c": 11.198}, "sites": [["Ba", "1a", 0, 0, 0], ["Ba", "2d", "1/3", "2/3", 0.3261], ["Se", "1b", 0, 0, 0.5], ["S", "2d", "1/3", "2/3", 0.8369]], "relaxed_in": "r²SCAN+rVV10", "starting_structure": "a calculated one from the Open Quantum Materials Database"}, "values": {"mean_charges_e": {"Ba": 1.45, "Se": -1.43, "S": -1.47}, "mean_basin_volumes_Å3": {"Ba": 28.0, "Se": 42.4, "S": 38.0}}, "ground_state": {"method": "r²SCAN+rVV10", "program": "our DFT code", "energy_above_hull_meV_per_atom": 4, "magnetic_order": "none"}, "run_times": {"this_property": ["Our DFT code, r²SCAN+rVV10 single point with Bader charges (6 atoms, 243 k-points): 21 s on 4 vCPUs (Intel Xeon)."]}}